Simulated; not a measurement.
{"formula": "Ca4Ag2Zn", "space_group": "R-3m", "property": "plasma frequency and Fermi velocity", "method": {"name": "r²SCAN", "program": "The DFT code and BoltzTraP2 26.3.1", "known_error": "In our tests on 28 metals, its plasma frequencies missed the measured ones by 13% in the median and were mostly too high, most of all in the magnets Fe and FeSn, at 1.7 and 2.6 times the measured."}, "notes": ["BoltzTraP2 interpolated the bands from 826 irreducible k-points. The sums over the Fermi surface are at 300 K, without spin–orbit coupling. The plasma frequency is Drude's, unscreened. All electrons are taken to have one mean free path λ, which isn't calculated. Correlations that make electrons heavier are left out."], "values": {"plasma_frequency_eV": 3.48, "rms_fermi_velocity_1e5_m_per_s": 3.68, "resistivity_times_mean_free_path_1e-16_ohm_m2": 17.6, "lowest_plasma_frequency_eV": 3.44, "highest_plasma_frequency_eV": 3.56, "resistivity_times_mean_free_path_along_best_axis_1e-16_ohm_m2": 17.4, "resistivity_times_mean_free_path_along_worst_axis_1e-16_ohm_m2": 17.7}, "structure": {"cell": {"a": 5.213, "c": 25.081}, "sites": [["Ca", "6c", 0, 0, 0.1248], ["Ca", "6c", 0, 0, 0.3753], ["Ag", "6c", 0, 0, 0.2521], ["Zn", "3a", 0, 0, 0]], "relaxed_in": "r²SCAN", "starting_structure": "a calculated one from the Alexandria database"}, "ground_state": {"method": "r²SCAN", "program": "dft", "energy_above_hull_meV_per_atom": 69, "magnetic_order": "none"}, "notes_on_the_results": {"notes": ["The plasma frequency is 3.44 eV in the ab plane and 3.56 along c, with a root mean square of 3.48. On their own k-mesh, these sums have 0.96 states per eV and atom at the Fermi level.", "The resistivity times λ is 17.7 × 10⁻¹⁶ Ω m² in the ab plane and 17.4 along c, with a harmonic mean of 17.6."]}, "run_times": {"this_property": ["r²SCAN single point with band energies, 2 runs (7 atoms, 256 k-points): 19 s (bands at 48 k-points) and 21 s (bands at 132 k-points) on 4 vCPUs.", "r²SCAN single point with band energies, 5 runs (7 atoms, 256 k-points): from 10 s to 17 s (both of those: bands at 320 k-points) on 16 vCPUs, summing to 63 s.", "BoltzTraP2, band interpolation and Boltzmann transport, 4 runs (7 atoms, 5 bands): from 4 s (48 irreducible k-points) to 6 s (826 irreducible k-points) on 4 vCPUs (AMD EPYC), summing to 19 s.", "Together these used 21 vCPU-minutes."]}}